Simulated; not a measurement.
{"formula": "K3FeO3", "space_group": "C2/m", "property": "Bader charges", "method": {"name": "r²SCAN+U (U = 2.5 eV on Fe), with Bader's analysis of the density", "program": "our DFT code", "known_error": "In our tests on over 100 crystals, our DFT code's and VASP's mean charges of an element differed by 0.01 e in the median, and by about 0.3 e at most, in perchlorates, where our DFT code's match a calculation with all the electrons."}, "notes": ["A Bader charge is not an oxidation state: in a salt it's usually smaller, and in an alloy it also counts how the atoms share the space.", "Our own script averages the atoms' charges, and gives any maximum of the density on a bond between two like atoms of a non-metal or metalloid to those atoms.", "The remaining notes are on the crystal's structure and ground state.", "A real form can lie above another if it is made at high pressure or temperature. DFT can also misrank two forms, as r²SCAN puts rutile above anatase, and hcp Co above bcc.", "In our tests on oxides, the gap in r²SCAN with a U missed measured ones by 0.5 eV on average, and was about as often too wide as too narrow.", "r²SCAN+U can choose the wrong magnetic order, or give one to a crystal that really has none."], "structure": {"cell": {"a": 7.137, "b": 11.074, "c": 6.473, "beta": 102.05}, "sites": [["K", "4g", 0, 0.1885, 0], ["K", "4h", 0, 0.2606, 0.5], ["K", "4i", 0.3736, 0, 0.1457], ["Fe", "4i", 0.1702, 0, 0.6436], ["O", "4i", 0.0978, 0, 0.3353], ["O", "8j", 0.2057, 0.3624, 0.2344]], "relaxed_in": "r²SCAN+U (U = 2.5 eV on Fe)", "starting_structure": "a measured one from the Crystallography Open Database"}, "values": {"mean_charges_e": {"K": 0.82, "Fe": 1.65, "O": -1.37}, "mean_basin_volumes_Å3": {"K": 19.7, "Fe": 10.4, "O": 18.5}}, "ground_state": {"method": "r²SCAN+U", "program": "our DFT code", "energy_above_hull_meV_per_atom": 10, "magnetic_order": "antiferromagnetic"}, "notes_on_the_results": {"notes": ["The remaining notes are on the crystal's structure and ground state.", "The crystal lies 10 meV per atom above another structure of this formula, one built by analogy in space group Cmc2_1."]}, "run_times": {"this_property": ["Our DFT code, r²SCAN+U single point with Bader charges (14 atoms, 160 k-points, spin-polarised): 37 s on 16 vCPUs (AMD EPYC)."]}}